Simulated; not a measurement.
{"material": "amorphous SiO₂/largely crystalline HfO₂ with an oxide layer of 75% Ca and 25% In", "family": "dipole layers between amorphous silica and largely crystalline hafnia", "design": {"dopant": "In", "codopant": "Ca", "share": 75}, "added_cations_1e14_per_cm2": {"Ca": 5.44, "In": 1.81}, "method": "Learned potentials made this structure. NEP89 quenched the two films, and PET-MAD relaxed them, and then, with every mass set to 25 u, melted the middle of the stack at 5000 K, held it at 3200 K for 4.5 ps, cooled it to 1400 K in 9 ps and then to 100 K, and relaxed it. r²SCAN at 500 eV (PAW, Γ point, dipole correction) then relaxed it for up to 12 steps, towards 0.12 eV/Å. Atoms tagged 0 stayed where the potentials put them, and those tagged 2 moved as one body. The undoped stacks' and crystalline oxides' values were calculated beforehand in the DFT code, with the same PAW files. A threshold shift is the vacuum step of a blank, which is the same stack with a layer of HfO₂, less this stack's.", "check_against_measurements": "This method missed its check: for six elements, differences between mean shifts were 0.32 V off, where 0.25 was allowed and predicting no change gives 0.44. That supports a large change's direction, and not its size. The other quantities are unchecked. No measured shift was compared for Ca. No measured shift was compared for In.", "limits": "There is no silicon channel, gate metal or fixed charge, and the layer was put at the interface by hand. The potentials have no explicit long-range electrostatics. PET-MAD's energies favour large dipoles more than r²SCAN's do, so it probably exaggerates differences between layers. The slab's free faces can set its gap. The melt's height is fixed by an assumed volume for each oxide, which the added thickness mostly repeats.", "note": "This is one small glass. Its step scatters from glass to glass by 0.6 to 1.2 V, depending on the layer, so only the mean of many is a prediction. A state's shares are as the DFT code divides it among the atoms, and another division would give other shares.", "zero_of_the_shifts": "The blank only adds HfO₂ to HfO₂, which should shift nothing, yet its vacuum step lies 0.26 ± 0.05 V from that of the stack with no layer, for an unknown cause. So the zero of these shifts is unsure by about that much, and those from the blank were mostly more negative than the measured ones.", "threshold_shift_of_all_cells_V": {"mean": -0.703, "standard_error": 0.071, "cells": 127, "mean_from_the_stack_with_no_layer": -0.442}, "r2SCAN": {"vacuum_step_hafnia_less_silica_eV": -1.183, "slab_gap_eV": 2.643, "highest_filled_state_shares": {"O": 0.95, "Si": 0.04, "Hf": 0.0, "Ca": 0.01, "In": 0.0}, "lowest_empty_state_shares": {"O": 0.52, "Si": 0.06, "Hf": 0.01, "Ca": 0.03, "In": 0.38}, "threshold_shift_V": -0.671, "largest_force_left_eV_per_angstrom": 0.432, "dopants": {"Ca": {"effective_coordination_number": 5.33, "oxygen_bond_angstrom": 2.401, "share_of_its_oxygens_on_Si": 0.61, "share_of_its_oxygens_on_Hf": 0.57}, "In": {"effective_coordination_number": 4.15, "oxygen_bond_angstrom": 2.078, "share_of_its_oxygens_on_Si": 0.89, "share_of_its_oxygens_on_Hf": 0.11}}, "Si_O_Si_bridges": 40, "oxygens_on_one_Si": 17, "O_O_bonds": 0}, "structure_from_the_learned_potentials": {"cell_angstrom": [10.5, 10.5, 29.0], "elements": "O O O O O O O O O O Si O O Si O Si O Si Si Si O O Si O Si Si O O O O O O O O O Si Si Si Si O O O O Si Si Si Si O O O O O O Si O Si Si Si O Si Si O O O Si O O O O O O O Hf O O Hf O O O Hf Hf O Hf O Hf Hf Hf Hf O Hf O O Hf O O O Hf Hf Hf O O O O O O O O O O O O Hf Hf O Hf Hf O O O Hf O O Hf O O O O O Hf O O O O O O Hf O O Hf O O O O Hf Ca O Ca Ca In Ca O O O O O O Ca Ca O O In", "tags": "00000010100110011001011100111000000101111111001101010010101110101011111111121122221111221121212211222221111222121122121111112121212212212211222211111111111111111", "positions_angstrom": [[5.554, 1.892, 6.455], [6.562, 4.452, 5.947], [10.26, 9.547, 7.892], [0.335, 1.472, 9.011], [4.855, 10.169, 7.819], [3.696, 0.195, 5.479], [6.572, 6.711, 17.736], [0.95, 10.071, 5.566], [9.526, 10.339, 12.591], [6.982, 8.707, 7.92], [5.445, 3.518, 6.749], [3.089, 7.889, 13.63], [3.814, 1.601, 12.236], [2.313, 3.588, 6.383], [0.058, 5.784, 8.158], [3.326, 7.153, 9.463], [1.128, 4.49, 13.869], [0.138, 5.9, 6.544], [1.889, 1.726, 8.615], [3.654, 6.881, 12.44], [4.656, 7.613, 8.725], [2.859, 5.564, 9.241], [1.584, 8.241, 14.246], [8.135, 3.961, 9.922], [2.177, 0.62, 5.939], [10.296, 10.442, 9.221], [7.788, 7.216, 11.793], [1.258, 1.15, 12.166], [8.673, 2.281, 11.852], [8.821, 9.131, 5.862], [3.919, 3.954, 6.291], [5.776, 3.847, 8.339], [0.394, 7.495, 6.194], [2.238, 0.575, 7.547], [6.264, 9.827, 5.679], [5.554, 2.186, 15.109], [7.304, 8.705, 6.307], [2.438, 1.988, 11.471], [1.266, 6.117, 9.246], [8.008, 7.826, 15.956], [8.779, 0.293, 10.013], [6.154, 5.625, 10.259], [3.478, 7.61, 11.018], [1.2, 4.818, 12.142], [7.601, 5.665, 6.389], [6.919, 4.729, 9.143], [8.479, 0.676, 11.569], [1.438, 7.931, 15.84], [7.612, 5.646, 8.012], [2.757, 5.55, 12.561], [9.173, 5.46, 5.943], [10.005, 4.449, 12.029], [2.057, 3.175, 7.93], [10.387, 9.056, 6.35], [0.472, 9.542, 10.335], [5.102, 0.3, 6.335], [6.642, 6.152, 11.733], [5.566, 8.991, 8.685], [0.837, 5.973, 10.823], [0.357, 0.479, 13.302], [8.644, 3.842, 11.468], [7.103, 7.134, 5.852], [5.249, 6.465, 12.583], [1.957, 2.213, 5.516], [6.558, 7.044, 16.075], [1.336, 4.87, 6.033], [5.65, 9.505, 10.187], [5.363, 8.146, 16.028], [1.913, 3.503, 11.45], [1.845, 7.644, 8.923], [2.802, 1.56, 9.935], [7.032, 0.358, 12.203], [4.759, 2.791, 18.226], [10.379, 1.567, 17.759], [8.324, 4.506, 19.031], [1.408, 7.186, 21.989], [5.17, 4.387, 19.39], [0.069, 4.145, 17.229], [8.407, 5.82, 23.465], [10.158, 4.521, 23.094], [4.91, 1.937, 21.992], [4.91, 5.817, 23.461], [10.139, 5.476, 19.256], [8.435, 1.627, 19.816], [1.463, 2.904, 18.089], [8.496, 8.267, 18.177], [6.656, 9.769, 23.091], [6.66, 4.524, 23.092], [9.0, 4.436, 15.17], [6.718, 0.343, 19.41], [6.656, 8.297, 21.699], [1.977, 2.744, 15.927], [1.407, 1.935, 21.993], [1.382, 6.897, 19.732], [1.406, 8.626, 23.514], [8.406, 0.568, 23.468], [4.796, 8.238, 18.084], [10.164, 0.344, 19.345], [10.156, 9.771, 23.092], [3.158, 3.046, 21.707], [10.158, 3.047, 21.706], [8.404, 8.626, 23.511], [4.911, 3.377, 23.518], [6.754, 9.404, 17.838], [3.178, 6.91, 17.891], [4.927, 6.937, 19.808], [1.284, 4.37, 19.578], [4.904, 0.568, 23.464], [10.158, 8.296, 21.702], [3.158, 8.298, 21.702], [1.347, 9.901, 14.096], [8.407, 7.185, 21.986], [3.116, 5.559, 19.37], [10.115, 6.837, 17.764], [4.907, 7.185, 21.987], [3.159, 4.521, 23.094], [1.428, 1.652, 19.857], [1.408, 5.816, 23.462], [8.414, 6.959, 19.812], [6.715, 5.617, 19.469], [6.279, 5.752, 15.215], [5.33, 3.206, 13.846], [1.4, 8.16, 17.988], [3.152, 4.132, 17.964], [8.408, 3.378, 23.518], [10.126, 9.358, 17.747], [10.155, 5.768, 21.506], [4.881, 0.722, 15.127], [8.408, 1.934, 21.993], [3.153, 1.519, 17.914], [1.407, 3.375, 23.521], [3.15, 0.519, 21.507], [8.456, 9.642, 19.646], [3.158, 5.77, 21.507], [10.153, 0.519, 21.508], [3.114, 0.199, 19.441], [4.907, 8.625, 23.515], [6.655, 0.519, 21.507], [0.214, 3.332, 15.171], [4.844, 1.629, 19.929], [1.404, 0.566, 23.466], [6.659, 5.769, 21.504], [6.66, 3.048, 21.704], [3.156, 9.772, 23.092], [2.764, 0.512, 15.857], [10.368, 1.549, 14.4], [9.907, 6.562, 15.4], [9.905, 7.997, 11.506], [5.218, 0.51, 11.378], [6.769, 10.101, 15.64], [7.393, 4.657, 12.298], [4.883, 9.646, 19.537], [7.184, 2.069, 15.296], [1.399, 9.588, 19.511], [3.126, 9.422, 17.637], [0.381, 7.486, 13.505], [3.473, 4.335, 14.805], [8.451, 2.762, 17.605], [6.47, 1.676, 17.925], [4.926, 3.168, 16.259], [7.188, 4.116, 14.339]]}, "structure_after_r2SCAN": {"cell_angstrom": [10.5, 10.5, 29.0], "elements": "O O O O O O O O O O Si O O Si O Si O Si Si Si O O Si O Si Si O O O O O O O O O Si Si Si Si O O O O Si Si Si Si O O O O O O Si O Si Si Si O Si Si O O O Si O O O O O O O Hf O O Hf O O O Hf Hf O Hf O Hf Hf Hf Hf O Hf O O Hf O O O Hf Hf Hf O O O O O O O O O O O O Hf Hf O Hf Hf O O O Hf O O Hf O O O O O Hf O O O O O O Hf O O Hf O O O O Hf Ca O Ca Ca In Ca O O O O O O Ca Ca O O In", "tags": "00000010100110011001011100111000000101111111001101010010101110101011111111121122221111221121212211222221111222121122121111112121212212212211222211111111111111111", "positions_angstrom": [[5.554, 1.892, 6.455], [6.562, 4.452, 5.947], [10.26, 9.547, 7.892], [0.335, 1.472, 9.011], [4.855, 10.169, 7.819], [3.696, 0.195, 5.479], [6.872, 6.467, 17.289], [0.95, 10.071, 5.566], [9.485, 10.165, 12.521], [6.982, 8.707, 7.92], [5.445, 3.518, 6.749], [3.225, 7.942, 13.435], [3.516, 1.245, 12.376], [2.313, 3.588, 6.383], [0.058, 5.784, 8.158], [3.343, 7.096, 9.42], [0.996, 4.556, 13.723], [0.138, 5.9, 6.544], [1.889, 1.726, 8.615], [3.769, 6.787, 12.402], [4.656, 7.613, 8.725], [2.88, 5.518, 9.127], [1.67, 8.176, 13.929], [8.118, 3.854, 9.819], [2.177, 0.62, 5.939], [10.296, 10.442, 9.221], [7.834, 7.243, 11.871], [0.968, 1.266, 12.017], [8.47, 2.148, 11.807], [8.821, 9.131, 5.862], [3.919, 3.954, 6.291], [5.776, 3.847, 8.339], [0.394, 7.495, 6.194], [2.238, 0.575, 7.547], [6.264, 9.827, 5.679], [5.788, 1.548, 14.429], [7.304, 8.705, 6.307], [2.353, 1.861, 11.455], [1.301, 6.06, 9.207], [8.186, 7.32, 15.326], [8.768, 0.207, 9.971], [6.238, 5.641, 10.282], [3.572, 7.463, 10.97], [1.268, 4.736, 12.05], [7.601, 5.665, 6.389], [6.919, 4.729, 9.143], [8.418, 0.524, 11.526], [1.539, 7.724, 15.466], [7.612, 5.646, 8.012], [2.847, 5.487, 12.584], [9.173, 5.46, 5.943], [10.15, 4.1, 11.752], [2.057, 3.175, 7.93], [10.387, 9.056, 6.35], [0.548, 9.593, 10.321], [5.102, 0.3, 6.335], [6.759, 6.112, 11.758], [5.566, 8.991, 8.685], [0.903, 5.861, 10.784], [0.308, 0.369, 13.172], [8.686, 3.684, 11.324], [7.103, 7.134, 5.852], [5.354, 6.374, 12.601], [1.957, 2.213, 5.516], [6.742, 6.585, 15.619], [1.336, 4.87, 6.033], [5.62, 9.51, 10.19], [5.597, 7.728, 15.506], [2.152, 3.45, 11.547], [1.837, 7.609, 8.975], [2.793, 1.532, 9.929], [7.071, 0.022, 12.225], [5.008, 2.459, 17.665], [10.65, 1.366, 17.284], [8.625, 4.229, 18.594], [1.666, 6.894, 21.467], [5.453, 4.107, 18.765], [0.392, 3.968, 16.87], [8.665, 5.528, 22.943], [10.416, 4.229, 22.572], [5.168, 1.645, 21.47], [5.168, 5.525, 22.939], [10.448, 5.198, 18.759], [8.703, 1.337, 19.3], [1.759, 2.63, 17.67], [8.706, 8.003, 17.682], [6.914, 9.477, 22.569], [6.918, 4.232, 22.57], [9.017, 3.999, 15.149], [6.975, 0.062, 18.856], [6.914, 8.005, 21.177], [2.167, 2.467, 15.399], [1.665, 1.643, 21.471], [1.644, 6.608, 19.227], [1.664, 8.334, 22.992], [8.664, 0.276, 22.946], [5.051, 7.966, 17.537], [10.402, 0.076, 18.829], [10.414, 9.479, 22.57], [3.417, 2.754, 21.186], [10.416, 2.755, 21.184], [8.663, 8.334, 22.989], [5.169, 3.085, 22.996], [7.03, 9.17, 17.221], [3.422, 6.648, 17.38], [5.179, 6.652, 19.284], [1.639, 4.093, 19.122], [5.162, 0.276, 22.942], [10.416, 8.004, 21.18], [3.416, 8.006, 21.18], [1.415, 9.829, 13.826], [8.665, 6.893, 21.465], [3.433, 5.277, 18.823], [10.342, 6.592, 17.294], [5.165, 6.893, 21.465], [3.417, 4.229, 22.572], [1.678, 1.363, 19.367], [1.666, 5.524, 22.94], [8.658, 6.694, 19.313], [7.005, 5.314, 18.973], [6.284, 5.161, 15.042], [5.624, 2.723, 13.292], [1.628, 7.904, 17.532], [3.445, 3.864, 17.346], [8.667, 3.086, 22.996], [10.34, 9.117, 17.27], [10.413, 5.476, 20.984], [5.2, 0.059, 14.136], [8.666, 1.642, 21.472], [3.35, 1.234, 17.445], [1.665, 3.083, 23.0], [3.408, 0.227, 20.985], [8.669, 9.357, 19.15], [3.416, 5.478, 20.986], [10.411, 0.227, 20.987], [3.373, -0.104, 18.939], [5.165, 8.333, 22.993], [6.913, 0.227, 20.986], [0.359, 3.116, 14.932], [5.052, 1.37, 19.382], [1.663, 0.274, 22.944], [6.917, 5.477, 20.982], [6.918, 2.756, 21.183], [3.414, 9.48, 22.57], [3.153, 0.353, 15.32], [10.256, 1.335, 14.323], [10.164, 6.219, 14.978], [9.926, 7.977, 11.293], [5.081, 0.086, 11.81], [7.221, 9.461, 14.6], [7.593, 4.647, 12.22], [5.174, 9.375, 18.999], [7.355, 1.49, 14.807], [1.645, 9.318, 19.03], [3.389, 9.158, 17.131], [0.507, 7.416, 13.149], [3.737, 3.898, 14.366], [8.707, 2.506, 17.178], [6.755, 1.509, 17.474], [4.874, 2.199, 15.605], [7.364, 3.639, 14.084]]}, "run_times": ["melt and quench of 2 cells with the learned potential PET-MAD, 64 runs (161 atoms): 2,178 to 7,550 s each on 4 vCPUs (AMD EPYC, Intel Xeon).", "r²SCAN relaxation, 127 runs (161 atoms): 115 to 838 s each on 16 vCPUs (AMD EPYC, Intel Xeon).", "HSE06 single point, 4 runs (161 atoms): 594 to 730 s each on 16 vCPUs (AMD EPYC)."]}